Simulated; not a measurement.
{"formula": "NiPt3Ge4", "space_group": "Pm", "property": "electric field gradients and quadrupole couplings", "method": {"name": "r²SCAN", "program": "our DFT code", "known_error": "These runs use's own PAW data, which differ from the ground state's."}, "notes": ["The gradients are for atoms at rest. Vzz is the tensor's principal value of largest size. A coupling is the size of eQVzz/h, for the isotope's tabulated quadrupole moment Q (Stone, IAEA, INDC(NDS)-0833, 2021). A site's number counts its element's sites in the structure's order.", "Spin–orbit coupling is left out, which can move the gradients at and beside Pt. In our tests it moved some heavy elements' by next to nothing, and Bi's in Bi₂Se₃ by over half."], "caution": "Some of these results are doubtful; see the notes after them.", "values": {"sites": {"Ni": {"Vzz_1e21_V_per_m2": -2.29, "asymmetry": 0.09, "isotope": "61Ni", "quadrupole_coupling_size_MHz": 8.97, "highest_NQR_line_MHz": 4.49}, "Pt1": {"Vzz_1e21_V_per_m2": 7.93, "asymmetry": 0.46, "Vzz_axis": "along b"}, "Pt2": {"Vzz_1e21_V_per_m2": 7.43, "asymmetry": 0.69, "Vzz_axis": "along b"}, "Pt3": {"Vzz_1e21_V_per_m2": 6.61, "asymmetry": 0.29, "Vzz_axis": "along b"}, "Ge1": {"Vzz_1e21_V_per_m2": -5.81, "asymmetry": 0.55, "isotope": "73Ge", "quadrupole_coupling_size_MHz": 27.6, "highest_NQR_line_MHz": 4.48}, "Ge2": {"Vzz_1e21_V_per_m2": -6.46, "asymmetry": 0.4, "isotope": "73Ge", "quadrupole_coupling_size_MHz": 30.6, "highest_NQR_line_MHz": 5.03}, "Ge3": {"Vzz_1e21_V_per_m2": 9.47, "asymmetry": 0.53, "isotope": "73Ge", "quadrupole_coupling_size_MHz": 44.9, "highest_NQR_line_MHz": 7.31}, "Ge4": {"Vzz_1e21_V_per_m2": 10.9, "asymmetry": 0.72, "isotope": "73Ge", "quadrupole_coupling_size_MHz": 51.5, "highest_NQR_line_MHz": 8.21}}}, "structure": {"cell": {"a": 5.622, "b": 3.661, "c": 6.094, "beta": 90.05}, "sites": [["Ni", "1a", 0, 0, 0], ["Pt", "1a", 0.4977, 0, 0.1017], ["Pt", "1b", -0.0004, 0.5, 0.615], ["Pt", "1b", 0.4962, 0.5, 0.493], ["Ge", "1a", 0.3063, 0, 0.7225], ["Ge", "1a", 0.8208, 0, 0.378], ["Ge", "1b", 0.1785, 0.5, 0.2031], ["Ge", "1b", 0.6991, 0.5, 0.8968]], "relaxed_in": "r²SCAN", "starting_structure": "a calculated one from the Open Quantum Materials Database"}, "ground_state": {"method": "r²SCAN", "program": "our DFT code", "energy_above_hull_meV_per_atom": 5, "magnetic_order": "none"}, "notes_on_the_results": {"notes": ["By Löwdin's projections in our DFT code, Pt1's d orbitals hold 8.94 electrons, and dxy + dx²−y² − (dxz + dyz)/2 − dz² is −0.02, with z along the axis of Vzz; Pt2's d orbitals hold 8.96 electrons, and dxy + dx²−y² − (dxz + dyz)/2 − dz² is −0.03, with z along the axis of Vzz; Pt3's d orbitals hold 8.96 electrons, and dxy + dx²−y² − (dxz + dyz)/2 − dz² is −0.03, with z along the axis of Vzz. These counts move charge from anions to cations, so they compare only between sites with like neighbours, and to about 0.03 electron. A positive imbalance makes Vzz more positive, but uneven p orbitals, which aren't counted, often outweigh it.", "The gradient at Pt1, Pt2 and Pt3 is what is left of large parts that cancel.", "The gradient at Ni is less sure than the known error says. In our repeats of gradients over 0.3 × 10²¹ V/m² that passed our other checks, our DFT code's and VASP's sizes differed by over a quarter at 17 of 48 sites of Ni, against 4% of the sites of most other elements.", "At Ni, Ge1, Ge2, Ge3 and Ge4, a coarser mesh of k-points may change the gradient by up to a quarter, or by 0.04 × 10²¹ V/m² where it is small.", "We haven't compared a gradient at Pt1, Pt2 and Pt3 with measurement, so the known error doesn't cover it."]}, "run_times": {"this_property": ["Our DFT code, r²SCAN single point with electric field gradients (8 atoms, 3,168 k-points): 77 s on 16 vCPUs (Intel Xeon).", "Our DFT code, r²SCAN single point with electric field gradients on a coarser k-mesh as a check (8 atoms, 1,512 k-points): 65 s on 4 vCPUs (Intel Xeon).", "Our DFT code, r²SCAN single point (8 atoms, 672 k-points): 30 s on 16 vCPUs (AMD EPYC).", "Together these used 33 vCPU-minutes."]}}